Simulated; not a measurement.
{"formula": "La3In4Al2", "space_group": "C2/m", "property": "orbital make-up of the electronic states", "method": {"name": "r²SCAN, with Löwdin's projections of the states", "program": "our DFT code", "known_error": "In our tests on 61 crystals, our DFT code and VASP agreed within 0.05 eV on a centre and 1 point on a share nine times in ten, but another choice of orbitals often changes a share by 10 to 60% of itself, and typically moves a centre by 0.1 eV, or by 0.3 for an early metal's d and 0.7 for a metal's p."}, "notes": ["Our DFT code projects the states on free atoms' orbitals, made orthogonal by Löwdin's method, and our own script averages over energy, so counts and shares are approximate.", "A shell's centre is the mean energy of the middle 80% of its filled states, over all its element's atoms, and its marks are the means around their 10% and 90% points. Its count includes its share of the bonds, so a formally empty shell has one too.", "Energies are from the Fermi level, and states are counted down to −12 eV, or −17 for La 5d, In 5s, In 5p and Al 3p. A shell may have gaps between its marks, so its centre is a mean and needn't be a level. Weight in a distant band can pull a mark far out, and the centre too.", "Densities of states are of both spins, and are converged to about 5%, except beside narrow peaks and in dips. Those at the Fermi level are averaged over about 0.1 eV, so beside a steep edge they take in its tail.", "The rest of the states lies in shells that aren't named, such as most elements' outer s, or in no orbital, as between the atoms. Most metals' empty p shells aren't projected on, so their neighbours' counts and shares take in part of that weight.", "The d shell of La is wide enough to take in part of the neighbours' states, so its weight in the filled states and at the Fermi level can be too high.", "The f shell of La is empty in the free atom, so its count is mixed in from other states, and its weight in the filled states and at the Fermi level depends much on the projection.", "These states are calculated without spin–orbit coupling, which would split In 5p."], "caution": "The crystal's structure or ground state is in some doubt; see the notes after the results.", "values": {"filled_shells": {"La 5d": {"electrons_per_atom": 2.3, "centre_eV": -1.87, "lower_mark_eV": -5.9, "upper_mark_eV": -0.3}, "La 4f": {"electrons_per_atom": 0.1, "centre_eV": -1.43, "lower_mark_eV": -4.1, "upper_mark_eV": -0.2}, "In 5s": {"electrons_per_atom": 1.0, "centre_eV": -6.1, "lower_mark_eV": -7.6, "upper_mark_eV": -3.3}, "In 5p": {"electrons_per_atom": 2.1, "centre_eV": -2.33, "lower_mark_eV": -5.8, "upper_mark_eV": -0.6}, "Al 3p": {"electrons_per_atom": 2.0, "centre_eV": -2.5, "lower_mark_eV": -6.2, "upper_mark_eV": -0.8}}, "states_at_the_fermi_level_per_eV_per_atom": 0.47, "mean_states_per_eV_per_atom_in_ranges_from_the_fermi_level": {"−1.5 to 0 eV": 0.59, "−0.3 to 0 eV": 0.48, "0 to 0.3 eV": 0.5, "0 to 1.5 eV": 0.66}, "shares_at_the_fermi_level_percent": {"La 5d": 56, "In 5p": 21, "Al 3p": 10, "La 4f": 5, "In 5s": 3, "the rest": 5}, "states_at_the_fermi_level_per_eV_per_atom_of_its_element": {"La 5d": 0.78, "La 4f": 0.074, "In 5s": 0.03, "In 5p": 0.22, "Al 3p": 0.21}}, "structure": {"cell": {"a": 11.632, "b": 4.836, "c": 9.267, "beta": 110.99}, "sites": [["La", "2a", 0, 0, 0], ["La", "4i", 0.3327, 0, 0.3338], ["In", "4i", 0.0663, 0, 0.395], ["In", "4i", 0.2959, 0, 0.9553], ["Al", "4i", 0.3968, 0, 0.7261]], "relaxed_in": "r²SCAN", "starting_structure": "a calculated one from the Alexandria database"}, "ground_state": {"method": "r²SCAN", "program": "our DFT code", "energy_above_hull_meV_per_atom": 28, "magnetic_order": "none"}, "notes_on_the_results": {"notes": ["Within 1.5 eV of the Fermi level the density of states, per eV and atom and averaged over about 0.1 eV, is highest (1.25) at the upper end of that range. Within 1.5 eV of the Fermi level it is lowest (0.44) at +0.85 eV.", "The remaining notes are on the crystal's structure and ground state.", "Started from a learned potential's guess instead, DFT relaxes the crystal into another form, with space group C2/m and 28.26 Å³ per atom, which is 8 meV per atom lower, and which the energy above the hull doesn't count."]}, "run_times": {"this_property": ["Our DFT code, r²SCAN single point with density of states (9 atoms, 256 k-points, 1,800-point k-mesh for the density of states): 50 s on 16 vCPUs (AMD EPYC)."]}}